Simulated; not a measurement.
{"formula": "Tl4CdI6", "space_group": "P4/mnc", "property": "relaxed structure and ground state", "method": {"name": "r²SCAN", "program": "ABINIT 10.8.3", "in_general": "The crystal is relaxed with density functional theory in ABINIT, a plane-wave PAW code, using r²SCAN, a meta-GGA functional, with spin. DFT starts from a learned potential's guess (PET-MAD or PET-OMat) where that lies near the starting structure, and from the starting structure too where the guess goes far. A few collinear magnetic orders are tried wherever a moment survives, and the relaxation keeps the starting symmetry unless such an order lowers it. All this is at 0 K, for perfectly ordered crystals, without zero-point energy, spin–orbit coupling, a Hubbard U or long-range dispersion forces. ABINIT's PAW files are the JTH set, which was made with PBE.", "caveats": ["Spin–orbit coupling, which is left out, may narrow this gap. In our tests on 202 insulators with thallium, pooled over methods from PBE and r²SCAN to hybrids and G₀W₀, it took 0.15 eV off the gap in the median, and up to 1.0."]}, "structure": {"cell": {"a": 9.286, "c": 9.844}, "sites": [["Tl", "8g", 0.1506, 0.6506, 0.25], ["Cd", "2a", 0, 0, 0], ["I", "4e", 0, 0, 0.291], ["I", "8h", 0.1368, 0.3091, 0]], "relaxed_in": "r²SCAN", "starting_structure": "a measured one from the Crystallography Open Database", "before_relaxation": {"space_group": "P4/mnc", "cell": {"a": 9.229, "c": 9.605}, "sites": [["Tl", "8g", 0.1466, 0.6466, 0.25], ["Cd", "2a", 0, 0, 0], ["I", "4e", 0, 0, 0.289], ["I", "8h", 0.1411, 0.3157, 0]]}}, "values": {"volume_Å3_per_atom": 38.58, "density_g_per_cm3": 6.62, "formation_energy_eV_per_atom": -0.768, "band_gap_eV": 2.51, "least_direct_gap_eV": 2.51, "magnetic_order": "none"}, "measured": ["Measured at an unlisted temperature: a = 9.229 Å and c = 9.605 Å (Wang et al., Crystal Growth & Design, 2014; COD 4510234). The relaxed volume is 3.8% larger. In the measured cell, the relaxed fractional coordinates put every atom within 0.08 Å of its measured place."], "notes_on_the_results": {"notes": ["Relaxed Tl₄CdI₆: space group P4/mnc, 22 atoms in the primitive cell, 38.58 Å³ per atom, 6.62 g/cm³", "Neighbours: Tl has 8 I at 3.48 to 4.02 Å and 1 Tl at 3.96 Å. Cd has 6 I (2 at 2.86 and 4 at 3.14 Å) [CdI₆ octahedron]. I1 has 1 Cd at 2.86 Å and 4 Tl at 3.56 Å. I2 has 1 Cd at 3.14 Å and 6 Tl (2 at 3.48, 2 at 3.65 and 2 at 4.02 Å).", "Formation energy: −0.768 eV per atom, from hcp Tl (space group P6_3/mmc), hcp Cd (space group P6_3/mmc) and solid I₂ (space group Cmce).", "Magnetism: no moments survive from a start with parallel spins.", "Band gap (r²SCAN): 2.51 eV, direct, at Γ. Spin–orbit coupling, which is left out, may narrow this gap. In our tests on 202 insulators with thallium, pooled over methods from PBE and r²SCAN to hybrids and G₀W₀, it took 0.15 eV off the gap in the median, and up to 1.0."]}, "run_times": {"this_calculation": ["ABINIT, r²SCAN single point (22 atoms, 8 k-points, spin-polarised, light settings): 8.0 min on 16 vCPUs (Intel Xeon).", "The learned potential PET-OMat, finite-difference Hessian to precondition DFT's relaxation, 2 runs (22 atoms): 8 to 10 s each on 4 vCPUs (Intel Xeon).", "ABINIT, r²SCAN relaxation, 2 runs (22 atoms, 3 steps): 14 min (8 k-points) and 29 min (36 k-points) on 16 vCPUs (Intel Xeon).", "ABINIT, r²SCAN single point with band energies (22 atoms, 3×3×3 k-mesh, bands at 57 k-points): 84 min on 16 vCPUs (Intel Xeon).", "Together these used 36 vCPU-hours."]}}